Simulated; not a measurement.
{"formula": "Ba2Y2O5", "space_group": "C2/m", "property": "Seebeck coefficient against doping and temperature", "of": {"carriers": "electrons"}, "method": {"name": "Boltzmann equation at a constant relaxation time, on r²SCAN's bands with spin–orbit coupling", "program": "The DFT code and BoltzTraP2 26.3.1", "known_error": "In our only tests with gaps over 1 eV in r²SCAN, on three oxides and TiCoSb, whose gaps reach 2.2 eV, it fell short of all 14 measured coefficients, typically by a third."}, "notes": ["BoltzTraP2 interpolated the bands from 213 k-points that symmetry leaves distinct, and misses further points near the edges by about 1 meV.", "Each mass is that of one parabolic band with as many electrons and the same conductivity or Seebeck coefficient.", "The values without an axis are for grains of all orientations side by side. In so low a symmetry the axes are the conductivity's principal ones, which are found anew at each doping and temperature.", "While one sign of carrier conducts, the coefficient depends on how the relaxation time changes with energy, and not on its length. The second set of values has scattering in proportion to the density of states, which in doped crystals missed measurements by more, nearly always falling short, and sometimes had the wrong sign.", "The highest power factor is sought among the dopings of 10¹⁷ to 10²¹ per cm³ that give the coefficient the carriers' own sign, and leave the Fermi level within 0.5 eV of the gap.", "Doping only moves the Fermi level in the static crystal's bands, which is crude at 10²¹ per cm³. Phonon drag and polarons are left out, and whether the crystal can be so doped or so heated isn't calculated.", "The remaining notes are on the crystal's structure and ground state.", "The gap in r²SCAN is typically 20 to 30% too narrow, by our tests."], "caution": "The crystal's structure or ground state is in some doubt; see the notes after the results.", "structure": {"cell": {"a": 12.346, "b": 4.299, "c": 7.082, "beta": 123.71}, "sites": [["Ba", "4i", 0.3702, 0, 0.0214], ["Y", "4i", 0.1125, 0, 0.4132], ["O", "2a", 0, 0, 0], ["O", "4i", 0.1133, 0, 0.7265], ["O", "4i", 0.3442, 0, 0.6188]], "relaxed_in": "r²SCAN", "starting_structure": "a calculated one from the Alexandria database"}, "values": {"net_doping_per_cm3": [1e+18, 1e+19, 1e+20, 1e+21], "seebeck_coefficient_microvolt_per_K": {"300 K": [-513, -317, -138, -38], "600 K": [-604, -406, -216, -73], "900 K": [-658, -461, -267, -103]}, "seebeck_coefficient_with_scattering_by_density_of_states_microvolt_per_K": {"300 K": [-463, -269, -101, -18], "600 K": [-553, -355, -168, -38], "900 K": [-604, -406, -214, -58]}, "seebeck_coefficient_by_axis_microvolt_per_K": {"best conducting": {"300 K": [-514, -318, -139, -39], "600 K": [-606, -408, -217, -77], "900 K": [-662, -464, -270, -109]}, "second": {"300 K": [-511, -315, -136, -36], "600 K": [-601, -403, -212, -69], "900 K": [-654, -456, -262, -97]}, "third": {"300 K": [-513, -317, -138, -37], "600 K": [-605, -407, -217, -72], "900 K": [-659, -461, -267, -101]}}, "conductivity_over_relaxation_time_1e18_per_ohm_m_s": {"300 K": [0.038, 0.38, 3.8, 33], "600 K": [0.037, 0.37, 3.6, 32], "900 K": [0.035, 0.35, 3.5, 31]}, "conductivity_over_relaxation_time_by_axis_1e18_per_ohm_m_s": {"best conducting": {"300 K": [0.049, 0.49, 4.8, 43], "600 K": [0.047, 0.47, 4.7, 43], "900 K": [0.046, 0.46, 4.5, 42]}, "second": {"300 K": [0.038, 0.37, 3.6, 30], "600 K": [0.035, 0.35, 3.5, 29], "900 K": [0.033, 0.33, 3.2, 28]}, "third": {"300 K": [0.029, 0.29, 2.9, 25], "600 K": [0.028, 0.28, 2.8, 25], "900 K": [0.027, 0.27, 2.7, 24]}}, "fermi_level_above_the_conduction_band_bottom_eV": {"300 K": [-0.09, -0.03, 0.06, 0.29], "600 K": [-0.23, -0.11, 0.02, 0.28], "900 K": [-0.4, -0.22, -0.03, 0.26]}, "conductivity_mass_in_electron_masses": {"300 K": [0.73, 0.73, 0.75, 0.86], "600 K": [0.76, 0.76, 0.78, 0.87], "900 K": [0.8, 0.8, 0.81, 0.9]}, "seebeck_mass_in_electron_masses": {"300 K": [1.2, 1.2, 1.2, 1.3], "600 K": [1.2, 1.2, 1.2, 1.3], "900 K": [1.2, 1.2, 1.2, 1.2]}, "highest_power_factor_over_relaxation_time_1e10_W_per_m_K2_s": {"300 K": 7.2, "600 K": 20, "900 K": 35}, "doping_at_that_power_factor_per_cm3": {"300 K": 1e+20, "600 K": 3e+20, "900 K": 6e+20}, "seebeck_coefficient_at_that_power_factor_microvolt_per_K": {"300 K": -138, "600 K": -136, "900 K": -138}, "gap_of_these_bands_eV": 3.34}, "ground_state": {"method": "r²SCAN", "program": "dft", "energy_above_hull_meV_per_atom": 56, "magnetic_order": "none"}, "notes_on_the_results": {"notes": ["The bands have a gap of 3.34 eV, against a gap of 3.34 eV without spin–orbit coupling.", "Within 0.3 eV of their bottom, the conduction bands have minima at a point near k = (1, 0.33, 0) (2 valleys). Here k is in the reciprocal axes of the conventional cell. Valleys with a barrier of under 15 meV between them count as one.", "The remaining notes are on the crystal's structure and ground state.", "Another structure of this formula, one built by analogy in space group Pbam, lies 5 meV per atom below the crystal."]}, "run_times": {"this_property": ["r²SCAN+SOC single point with band energies, 2 runs (9 atoms, 72 k-points): 12 s (bands at 80 k-points) and 23 s (bands at 169 k-points) on 16 vCPUs (AMD EPYC).", "BoltzTraP2, band interpolation and Boltzmann transport (9 atoms, 9 bands, 213 irreducible k-points): 7 s on 4 vCPUs (Intel Xeon).", "BoltzTraP2, band interpolation and search for valleys (9 atoms, 9 bands, 213 irreducible k-points): 3 s on 4 vCPUs (Intel Xeon).", "Together these used 10 vCPU-minutes."]}}